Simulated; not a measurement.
{"material": "amorphous C₅₈H₄₂ at 1.526 g/cm³", "nominal_atomic_percent": {"C": 58.0, "H": 42.0}, "how_its_cells_were_made": "Learned potentials (NEPs) cooled 6 melts of about 143 atoms (starting temperature 4000 K) at 8.8 K/ps, at the stated density. Of several coolings of each, the amorphous one of lowest energy was annealed by the learned potential PET-MAD. The amorphous ones were 6 from NEP89. VASP, in r²SCAN+rVV10 without spin, then relaxed each glass's atoms at 0 K. Springs hindered gas molecules from forming while it was hot. The density is an input. So fast a quench leaves far more dangling bonds than a real film has, and the composition may really crystallise or unmix.", "cell": "Number 5 of 5. One cell's values scatter about the glass's.", "atoms_in_the_cell": {"C": 83, "H": 60}, "structure": {"method": "A learned potential's quench, last relaxed in r²SCAN+rVV10 by our DFT code.", "cubic_cell_side_angstrom": 10.479, "positions_angstrom": {"C": [[2.24, 3.22, 7.78], [9.23, 4.05, 6.04], [1.99, 3.59, 6.4], [5.28, 6.06, 9.49], [9.54, 10.16, 4.16], [7.13, 5.01, 6.84], [6.74, 3.69, 6.98], [2.41, 8.58, 7.29], [1.95, 0.82, 0.99], [2.4, 4.84, 5.7], [1.51, 5.99, 0.29], [2.08, 1.69, 3.24], [0.59, 3.93, 2.41], [9.05, 0.81, 5.01], [1.18, 0.68, 10.29], [3.26, 8.88, 8.3], [0.76, 1.42, 6.08], [5.85, 3.15, 1.35], [3.33, 3.6, 9.97], [1.27, 3.93, 3.64], [10.42, 2.74, 0.31], [2.2, 7.64, 3.84], [3.97, 5.94, 10.38], [1.59, 6.29, 3.75], [9.8, 10.35, 8.41], [6.21, 5.74, 2.85], [5.58, 1.68, 7.05], [3.76, 5.78, 7.54], [1.52, 10.19, 9.34], [9.84, 3.74, 10.05], [6.25, 7.01, 3.35], [3.39, 5.66, 6.15], [5.01, 6.03, 8.0], [8.24, 5.52, 9.99], [3.95, 4.48, 0.33], [0.02, 1.44, 10.12], [1.54, 1.77, 1.94], [7.74, 6.81, 10.07], [9.49, 0.9, 9.3], [3.04, 10.43, 1.24], [10.01, 7.53, 0.05], [9.41, 7.51, 6.79], [8.66, 9.94, 2.92], [8.93, 2.75, 6.42], [3.16, 0.8, 3.5], [1.59, 2.56, 5.58], [8.44, 5.18, 6.34], [6.39, 9.37, 6.39], [7.34, 9.23, 3.15], [1.01, 8.85, 7.36], [0.05, 6.22, 10.46], [6.32, 2.99, 3.84], [1.68, 2.7, 4.16], [4.65, 0.7, 6.67], [6.27, 7.17, 9.96], [0.65, 2.83, 1.58], [2.65, 4.05, 8.77], [8.67, 7.82, 10.35], [7.02, 0.92, 8.84], [5.35, 3.15, 6.99], [7.38, 7.86, 3.22], [6.19, 6.18, 7.06], [3.47, 9.62, 0.17], [8.11, 1.06, 9.64], [9.16, 6.39, 6.05], [9.73, 1.62, 5.84], [2.64, 6.3, 9.75], [2.58, 5.52, 8.48], [5.03, 9.93, 6.27], [6.53, 2.66, 2.41], [5.77, 0.46, 9.51], [3.71, 10.48, 2.51], [6.89, 1.48, 7.52], [4.92, 9.67, 2.64], [6.11, 10.01, 3.21], [1.73, 5.1, 4.4], [4.98, 5.2, 2.39], [4.86, 4.2, 1.43], [0.59, 9.8, 8.35], [9.6, 5.19, 10.21], [2.79, 9.58, 9.45], [7.66, 2.62, 7.02], [0.22, 8.05, 6.57]], "H": [[4.13, 6.57, 0.78], [4.77, 3.52, 6.14], [8.83, 7.79, 7.66], [2.59, 7.35, 9.53], [6.18, 8.07, 9.34], [4.26, 8.48, 8.29], [5.31, 7.46, 3.67], [5.97, 7.48, 0.49], [10.14, 4.23, 5.48], [6.43, 2.12, 4.48], [5.81, 5.13, 9.68], [7.13, 5.28, 2.5], [7.3, 1.92, 2.19], [0.9, 1.31, 7.15], [5.96, 0.24, 0.08], [0.98, 6.23, 2.86], [3.62, 1.0, 6.51], [7.05, 3.73, 4.21], [1.76, 6.62, 1.15], [4.91, 8.74, 2.08], [4.11, 5.83, 2.57], [6.56, 8.55, 5.69], [5.33, 3.42, 4.0], [7.14, 10.15, 6.24], [6.18, 0.51, 3.65], [2.75, 7.95, 6.49], [4.39, 9.06, 0.25], [2.85, 7.8, 2.97], [4.96, 1.19, 9.43], [1.65, 5.73, 7.94], [6.81, 7.0, 7.42], [3.62, 0.83, 4.47], [9.37, 3.38, 9.14], [2.29, 2.16, 7.98], [6.05, 2.74, 0.37], [7.92, 1.1, 0.23], [6.59, 9.0, 7.4], [0.09, 10.35, 3.84], [4.28, 9.31, 5.78], [8.5, 0.43, 2.43], [1.05, 0.47, 5.61], [9.23, 9.33, 2.21], [9.88, 6.24, 5.25], [3.36, 2.53, 10.17], [1.63, 4.96, 0.62], [7.99, 1.02, 4.91], [0.0, 4.78, 2.11], [8.34, 7.38, 3.04], [8.33, 8.85, 10.42], [4.78, 3.42, 7.89], [5.41, 10.04, 9.03], [7.58, 4.69, 9.77], [2.8, 7.84, 4.72], [3.87, 6.31, 5.43], [9.56, 9.22, 4.73], [9.01, 9.96, 7.78], [0.23, 8.34, 0.27], [1.44, 8.43, 3.77], [5.83, 6.51, 6.07], [0.76, 7.52, 5.8]]}}, "density": {"method": "It's an input.", "g_per_cm3": 1.53}, "pressure": {"method": "The static pressure at that density, in r²SCAN+rVV10 by our DFT code.", "known_error": "It was within 1.5 GPa of VASP's in 19 films. It depends on the quench, and isn't a prediction of a deposited film's stress.", "gpa": 1.9}, "thermal_conductivity": {"method": "Calculated by the harmonic theory of Allen and Feldman, in r²SCAN+rVV10 without spin, by our plane-wave PAW DFT code. That relaxed the cell's atoms again at its volume, to 0.003 eV/Å, and found its force constants by perturbation theory, at 500 eV and the k-point (¼, ¼, ¼). They were interpolated to 4×4×4 wavevectors, with the long-ranged forces of the Born charges. A mode's diffusivity sums its couplings to the others by the heat flux, and we gave that sum's delta function a Gaussian's standard deviation of 2.4 meV, which is four spacings of the lower half of the modes. The modes have Bose–Einstein statistics, and the structure is frozen at every temperature. Anharmonicity, the long free paths of sound waves, any electrons' heat and a film's interfaces are left out.", "known_error": "It failed its check, and can read far too low. For 17 films of silicon nitride, silicon and carbon at room temperature, it gave a median 0.7 of the measured value, and 0.4 to 1.0 for eight in ten. It told them apart no better than one constant does. Hydrogenated silicon came out at a third of the measured value, and a bulk diamond-like carbon at under a tenth. Three carbon films read 0.8 to 1.5 at room temperature, and 0.4 to 0.9 at 100 K.", "at_300_k_w_per_m_k": 0.735, "along_x_y_and_z_at_300_k_w_per_m_k": [0.748, 0.751, 0.706], "by_temperature_w_per_m_k": {"100 K": 0.312, "150 K": 0.455, "200 K": 0.57, "250 K": 0.661, "300 K": 0.735, "400 K": 0.846, "500 K": 0.923, "600 K": 0.976}}, "dielectric_response": {"method": "Perturbation theory in r²SCAN+rVV10 by our DFT code, on a shifted 2×2×2 mesh, with the ions' part from the harmonic modes at Γ. One soft mode can dominate that part in a cell.", "known_error": "These weren't checked against measurements, and defect levels in a quenched cell's gap can inflate them. In 16 cells the electronic constant was a median 7% above that of a method in VASP, and the static one 11%.", "electronic_dielectric_constant": 6.82, "static_dielectric_constant": 7.38, "mean_born_charges_e": {"C": -0.04, "H": 0.05}}, "notes_on_the_results": {"remarks": ["At this density 1 of the 6 melts ended with a large hole, or with no network that runs through the cell in all three directions, and is left out.", "The cells together hold free molecules, which a real film might lose: 1 C2H6, 1 C4H8."]}, "run_times": ["r²SCAN+rVV10 relaxation, perturbation theory with a field and Allen–Feldman sums in our DFT code (143 atoms): 777 s on 16 vCPUs (AMD EPYC)."]}